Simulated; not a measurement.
{"material": "amorphous SiO₂/largely crystalline HfO₂ with an oxide layer of 75% Gd and 25% V", "family": "dipole layers between amorphous silica and largely crystalline hafnia", "design": {"dopant": "V", "codopant": "Gd", "share": 75}, "added_cations_1e14_per_cm2": {"Gd": 5.44, "V": 1.81}, "method": "Learned potentials made this structure. NEP89 quenched the two films, and PET-MAD relaxed them, and then, with every mass set to 25 u, melted the middle of the stack at 5000 K, held it at 3200 K for 4.5 ps, cooled it to 1400 K in 9 ps and then to 100 K, and relaxed it. r²SCAN in VASP at 420 eV (PAW, Γ point, dipole correction) then relaxed it for up to 12 steps, towards 0.12 eV/Å. Atoms tagged 0 stayed where the potentials put them, and those tagged 2 moved as one body. A threshold shift is the vacuum step of a blank, which is the same stack with a layer of HfO₂, less this stack's. The learned potential is poor for open 4f shells, so it melted Y in place of Gd, and only the DFT relaxation tells the two apart. There Gd is trivalent, with its 4f electrons held in the core, so their levels are left out of the gap. Our DFT code has no PAW file of Eu, Gd or Yb with 4f in the core, so VASP calculated these cells. The undoped ones are our DFT code's.", "check_against_measurements": "This method missed its check: for six elements, differences between mean shifts were 0.32 V off, where 0.25 was allowed and predicting no change gives 0.44. That supports a large change's direction, and not its size. The other quantities are unchecked. Measured with Gd alone, in other stacks: about −0.35 V from a cap of unknown dose, though +0.11 V without the gate's silicon overlayer (Caraveo-Frescas et al., Applied Physics Letters, 2012). No measured shift was compared for V.", "limits": "There is no silicon channel, gate metal or fixed charge, and the layer was put at the interface by hand. The potentials have no explicit long-range electrostatics. PET-MAD's energies favour large dipoles more than r²SCAN's do, so it probably exaggerates differences between layers. The slab's free faces can set its gap. The melt's height is fixed by an assumed volume for each oxide, which the added thickness mostly repeats.", "note": "This is one small glass. Its step scatters from glass to glass by 0.6 to 1.2 V, depending on the layer, so only the mean of many is a prediction. A state's shares are of its weight inside VASP's PAW spheres, and another division would give other shares.", "zero_of_the_shifts": "The blank only adds HfO₂ to HfO₂, which should shift nothing, yet its vacuum step lies 0.26 ± 0.05 V from that of the stack with no layer, for an unknown cause. So the zero of these shifts is unsure by about that much, and those from the blank were mostly more negative than the measured ones.", "threshold_shift_of_all_cells_V": {"mean": -0.349, "standard_error": 0.066, "cells": 128, "mean_from_the_stack_with_no_layer": -0.084}, "r2SCAN": {"vacuum_step_hafnia_less_silica_eV": -1.117, "slab_gap_eV": 2.59, "highest_filled_state_shares": {"Si": 0.0, "O": 0.89, "Hf": 0.08, "Gd": 0.03, "V": 0.0}, "lowest_empty_state_shares": {"Si": 0.0, "O": 0.17, "Hf": 0.01, "Gd": 0.04, "V": 0.78}, "threshold_shift_V": -0.577, "largest_force_left_eV_per_angstrom": 0.314, "dopants": {"Gd": {"effective_coordination_number": 5.69, "oxygen_bond_angstrom": 2.303, "share_of_its_oxygens_on_Si": 0.46, "share_of_its_oxygens_on_Hf": 0.75}, "V": {"effective_coordination_number": 3.74, "oxygen_bond_angstrom": 1.72, "share_of_its_oxygens_on_Si": 0.25, "share_of_its_oxygens_on_Hf": 0.38}}, "Si_O_Si_bridges": 39, "oxygens_on_one_Si": 18, "O_O_bonds": 0}, "structure_from_the_learned_potentials": {"cell_angstrom": [10.5, 10.5, 29.0], "elements": "Si O O O O O Si O O O O O Si Si O Si O O O Si O O O Si O Si Si Si O O Si Si O Si Si Si O O O Si Si O Si O O Si O O O O O Si O Si O O O O Si O Si O Si O O O O O O O O O O O O O O O Hf Hf O O O O O Hf Hf Hf Hf O O O O O O O Hf O Hf Hf O Hf O Hf Hf O O O O O Hf O O O O O O Hf O O O Hf O O Hf Hf O Hf O O Hf O Hf Hf O Hf O O O O O O Hf Hf O O Gd O O Gd O Gd O O Gd O V O O O O Gd Gd V O O", "tags": "1101111100111111100001001000011101100010000010000010101010100010111001111112221212212121112122112122222122211121121221121211111222122122111222111111111111111111111111", "positions_angstrom": [[9.406, 10.333, 12.443], [2.458, 3.692, 11.531], [5.498, 1.942, 7.624], [5.15, 7.777, 11.648], [0.453, 0.023, 11.95], [3.596, 8.119, 9.537], [2.572, 6.912, 9.24], [3.083, 0.951, 12.087], [8.62, 5.064, 6.525], [3.021, 6.167, 7.831], [7.76, 3.456, 11.117], [8.4, 0.995, 11.892], [4.949, 8.574, 10.287], [7.269, 2.198, 12.024], [4.379, 5.444, 12.463], [7.005, 1.225, 14.761], [6.857, 5.823, 11.574], [2.45, 4.68, 5.622], [6.457, 4.384, 7.853], [3.416, 8.642, 6.086], [3.221, 0.674, 7.264], [8.092, 5.604, 9.199], [1.993, 8.897, 6.882], [6.089, 3.212, 6.802], [9.964, 3.834, 15.068], [8.752, 9.887, 7.147], [2.376, 6.126, 6.316], [6.188, 8.374, 7.636], [5.011, 3.895, 5.799], [3.723, 1.701, 9.751], [2.837, 5.187, 11.961], [4.399, 1.047, 11.121], [9.232, 0.253, 5.847], [8.07, 5.062, 10.77], [2.038, 6.732, 14.562], [0.744, 7.982, 7.408], [3.233, 3.182, 7.617], [9.786, 8.64, 7.319], [1.088, 7.552, 8.953], [7.53, 5.58, 7.64], [8.826, 3.444, 6.426], [0.48, 1.343, 7.465], [0.002, 1.269, 5.905], [3.533, 9.895, 5.055], [2.484, 6.076, 10.616], [3.462, 3.5, 6.018], [7.404, 2.807, 5.954], [4.726, 8.61, 7.019], [8.807, 0.345, 8.466], [3.287, 2.171, 5.111], [6.252, 7.058, 13.877], [3.953, 1.818, 8.166], [9.666, 10.151, 14.082], [2.821, 0.724, 5.658], [8.933, 3.929, 18.159], [9.991, 2.781, 5.498], [5.735, 1.838, 11.552], [9.069, 2.975, 7.968], [5.668, 6.468, 12.437], [6.768, 6.92, 7.218], [9.789, 1.638, 8.525], [0.836, 6.633, 6.478], [0.626, 2.82, 14.765], [7.237, 9.408, 6.973], [4.894, 10.106, 10.684], [0.065, 1.943, 9.919], [8.803, 8.805, 12.247], [3.229, 7.18, 5.404], [1.272, 0.677, 5.144], [9.487, 5.477, 11.375], [7.107, 2.419, 13.648], [6.172, 8.428, 9.241], [7.165, 5.402, 16.498], [8.708, 5.425, 20.31], [6.358, 0.389, 18.495], [9.936, 5.426, 23.896], [1.879, 5.432, 23.935], [7.447, 3.684, 22.127], [2.163, 8.926, 17.956], [0.731, 0.176, 23.516], [9.221, 0.226, 18.09], [9.973, 3.676, 21.938], [1.88, 8.925, 23.935], [3.595, 10.155, 15.148], [4.68, 5.438, 23.877], [10.215, 0.425, 19.888], [3.311, 8.931, 22.4], [10.148, 3.662, 19.777], [1.395, 2.004, 11.415], [9.036, 8.899, 20.185], [4.682, 1.937, 23.878], [1.236, 9.868, 19.315], [9.973, 7.178, 21.939], [4.722, 7.183, 21.918], [0.788, 2.072, 19.844], [0.74, 2.35, 13.211], [8.564, 5.434, 22.423], [5.935, 5.483, 20.059], [8.563, 1.934, 22.422], [0.731, 7.178, 23.517], [7.449, 7.186, 22.127], [5.972, 0.186, 23.51], [4.68, 8.935, 23.874], [9.767, 10.411, 16.156], [0.732, 3.677, 23.517], [2.193, 0.178, 22.117], [4.721, 3.681, 21.922], [6.189, 7.122, 18.169], [1.063, 9.448, 16.369], [1.099, 4.044, 17.88], [5.973, 3.685, 23.51], [8.413, 8.859, 16.093], [6.088, 8.88, 20.055], [7.12, 5.436, 23.94], [4.084, 1.914, 20.166], [2.195, 3.681, 22.12], [9.936, 8.934, 23.894], [4.897, 7.271, 19.774], [0.759, 5.382, 20.055], [1.882, 1.927, 23.935], [8.714, 1.992, 20.21], [5.973, 7.185, 23.507], [5.674, 1.3, 15.769], [3.422, 5.459, 20.218], [9.959, 7.044, 19.827], [4.733, 3.804, 19.758], [0.571, 1.364, 15.511], [3.312, 1.93, 22.403], [7.123, 1.937, 23.945], [7.445, 0.187, 22.128], [2.173, 5.699, 18.631], [7.12, 8.937, 23.941], [3.311, 5.433, 22.402], [4.83, 0.0, 19.764], [2.192, 7.181, 22.115], [8.563, 8.936, 22.421], [8.835, 6.871, 18.183], [1.513, 8.116, 13.78], [3.535, 7.198, 18.095], [4.72, 0.184, 21.921], [9.94, 1.928, 23.891], [9.971, 0.174, 21.936], [7.369, 5.346, 18.548], [7.821, 8.471, 14.189], [3.556, 6.724, 15.036], [3.548, 8.905, 20.232], [9.447, 5.648, 16.018], [3.95, 10.06, 17.836], [3.67, 4.266, 17.879], [7.56, 8.92, 18.359], [5.754, 8.936, 16.143], [1.641, 10.27, 14.027], [6.269, 3.488, 18.583], [1.065, 6.286, 15.761], [7.718, 2.015, 17.993], [6.943, 10.3, 14.008], [4.794, 10.312, 16.263], [1.822, 5.74, 13.152], [9.113, 6.903, 14.194], [8.202, 1.351, 15.865], [2.119, 3.369, 15.314], [5.378, 6.682, 16.103], [10.326, 7.042, 12.452], [2.426, 3.245, 17.047], [2.599, 1.741, 17.492], [0.994, 7.346, 18.518]]}, "structure_after_r2SCAN": {"cell_angstrom": [10.5, 10.5, 29.0], "elements": "Si O O O O O Si O O O O O Si Si O Si O O O Si O O O Si O Si Si Si O O Si Si O Si Si Si O O O Si Si O Si O O Si O O O O O Si O Si O O O O Si O Si O Si O O O O O O O O O O O O O O O Hf Hf O O O O O Hf Hf Hf Hf O O O O O O O Hf O Hf Hf O Hf O Hf Hf O O O O O Hf O O O O O O Hf O O O Hf O O Hf Hf O Hf O O Hf O Hf Hf O Hf O O O O O O Hf Hf O O Gd O O Gd O Gd O O Gd O V O O O O Gd Gd V O O", "tags": "1101111100111111100001001000011101100010000010000010101010100010111001111112221212212121112122112122222122211121121221121211111222122122111222111111111111111111111111", "positions_angstrom": [[9.547, 10.36, 12.089], [2.597, 3.712, 11.363], [5.498, 1.942, 7.624], [5.132, 7.618, 11.48], [0.617, 0.058, 11.678], [3.565, 8.186, 9.46], [2.581, 6.938, 9.221], [3.163, 1.072, 12.14], [8.62, 5.064, 6.525], [3.021, 6.167, 7.831], [7.834, 3.418, 10.766], [8.495, 0.984, 11.55], [4.915, 8.579, 10.25], [7.367, 2.178, 11.683], [4.478, 5.358, 12.402], [7.088, 1.277, 14.363], [6.949, 5.724, 11.501], [2.45, 4.68, 5.622], [6.457, 4.384, 7.853], [3.416, 8.642, 6.086], [3.221, 0.674, 7.264], [8.154, 5.672, 9.139], [1.993, 8.897, 6.882], [6.089, 3.212, 6.802], [9.955, 3.941, 14.784], [8.752, 9.887, 7.147], [2.376, 6.126, 6.316], [6.188, 8.374, 7.636], [5.011, 3.895, 5.799], [3.664, 1.622, 9.734], [2.926, 5.172, 11.906], [4.422, 1.051, 11.109], [9.232, 0.253, 5.847], [8.163, 5.026, 10.652], [2.074, 6.748, 14.402], [0.744, 7.982, 7.408], [3.233, 3.182, 7.617], [9.786, 8.64, 7.319], [1.073, 7.546, 8.961], [7.53, 5.58, 7.64], [8.826, 3.444, 6.426], [0.48, 1.343, 7.465], [0.002, 1.269, 5.905], [3.533, 9.895, 5.055], [2.521, 6.148, 10.621], [3.462, 3.5, 6.018], [7.404, 2.807, 5.954], [4.726, 8.61, 7.019], [8.807, 0.345, 8.466], [3.287, 2.171, 5.111], [6.395, 7.14, 13.656], [3.953, 1.818, 8.166], [9.711, 10.149, 13.732], [2.821, 0.724, 5.658], [8.893, 4.146, 17.727], [9.991, 2.781, 5.498], [5.823, 1.819, 11.25], [9.069, 2.975, 7.968], [5.753, 6.402, 12.321], [6.768, 6.92, 7.218], [9.789, 1.638, 8.525], [0.836, 6.633, 6.478], [0.596, 2.932, 14.391], [7.237, 9.408, 6.973], [4.805, 10.041, 10.828], [0.089, 2.007, 9.864], [8.947, 8.841, 11.838], [3.229, 7.18, 5.404], [1.272, 0.677, 5.144], [9.589, 5.386, 11.254], [7.212, 2.485, 13.276], [6.159, 8.517, 9.228], [7.14, 5.499, 16.166], [8.612, 5.645, 19.882], [6.186, 0.632, 17.968], [9.8, 5.659, 23.422], [1.743, 5.665, 23.461], [7.311, 3.916, 21.653], [2.156, 9.147, 17.667], [0.595, 0.409, 23.042], [9.125, 0.408, 17.653], [9.837, 3.908, 21.464], [1.744, 9.158, 23.461], [3.795, 10.314, 14.844], [4.544, 5.671, 23.403], [10.08, 0.639, 19.448], [3.175, 9.163, 21.926], [10.082, 3.848, 19.34], [1.507, 2.053, 11.223], [8.93, 9.117, 19.75], [4.546, 2.17, 23.404], [1.12, 10.143, 18.896], [9.837, 7.41, 21.465], [4.586, 7.415, 21.444], [0.684, 2.261, 19.433], [0.59, 2.545, 12.817], [8.428, 5.666, 21.949], [5.802, 5.679, 19.687], [8.427, 2.166, 21.949], [0.595, 7.411, 23.043], [7.313, 7.418, 21.653], [5.836, 0.419, 23.036], [4.545, 9.168, 23.4], [9.815, 10.511, 15.791], [0.596, 3.91, 23.044], [2.057, 0.411, 21.643], [4.585, 3.914, 21.448], [6.167, 7.258, 17.854], [1.144, 9.606, 15.999], [1.132, 4.078, 17.466], [5.837, 3.917, 23.036], [8.508, 8.935, 15.699], [5.944, 9.121, 19.598], [6.985, 5.668, 23.466], [3.97, 2.155, 19.724], [2.059, 3.914, 21.646], [9.8, 9.167, 23.421], [4.778, 7.468, 19.346], [0.64, 5.581, 19.459], [1.746, 2.16, 23.461], [8.604, 2.213, 19.739], [5.837, 7.418, 23.033], [5.824, 1.504, 15.421], [3.273, 5.683, 19.702], [9.892, 7.262, 19.382], [4.598, 4.049, 19.302], [0.612, 1.459, 15.104], [3.176, 2.163, 21.929], [6.987, 2.17, 23.471], [7.309, 0.42, 21.654], [2.043, 5.929, 18.004], [6.984, 9.17, 23.467], [3.175, 5.666, 21.929], [4.726, 0.24, 19.329], [2.056, 7.413, 21.642], [8.427, 9.169, 21.947], [8.786, 7.045, 17.766], [1.514, 8.092, 13.611], [3.497, 7.418, 17.65], [4.584, 0.416, 21.448], [9.804, 2.16, 23.417], [9.835, 0.407, 21.462], [7.291, 5.518, 18.229], [8.003, 8.554, 13.805], [3.618, 6.834, 14.688], [3.407, 9.13, 19.766], [9.369, 5.753, 15.72], [3.896, 10.234, 17.49], [3.675, 4.566, 17.339], [7.478, 9.118, 17.917], [5.868, 9.132, 15.967], [1.804, 10.281, 13.81], [6.196, 3.698, 18.222], [1.267, 6.288, 15.747], [7.631, 2.246, 17.44], [6.982, 10.333, 13.652], [4.928, 10.534, 16.042], [1.86, 5.696, 13.061], [9.276, 6.994, 13.827], [8.329, 1.42, 15.4], [2.111, 3.498, 14.844], [5.407, 6.849, 15.787], [10.517, 7.098, 12.043], [2.493, 3.425, 16.574], [2.848, 1.921, 16.994], [0.954, 7.622, 18.169]]}, "run_times": ["melt and quench of 2 cells with the learned potential PET-MAD, 64 runs (166 atoms): 2,123 to 7,068 s each on 4 vCPUs (AMD EPYC, Intel Xeon).", "r²SCAN relaxation in VASP, 128 runs (166 atoms): 1,186 to 7,533 s each on 16 vCPUs (AMD EPYC, Intel Xeon).", "HSE06 single point in VASP, 4 runs (166 atoms): 1,596 to 2,105 s each on 16 vCPUs (AMD EPYC)."]}